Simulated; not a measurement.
{"formula": "La2MgPt6B", "space_group": "R-3m", "property": "plasma frequency and Fermi velocity", "method": {"name": "r²SCAN", "program": "The DFT code and BoltzTraP2 26.3.1", "known_error": "In our tests on 28 metals, its plasma frequencies missed the measured ones by 13% in the median and were mostly too high, most of all in the magnets Fe and FeSn, at 1.7 and 2.6 times the measured."}, "notes": ["BoltzTraP2 interpolated the bands from 366 irreducible k-points. The sums over the Fermi surface are at 300 K, without spin–orbit coupling. The plasma frequency is Drude's, unscreened. All electrons are taken to have one mean free path λ, which isn't calculated. Correlations that make electrons heavier are left out."], "values": {"plasma_frequency_eV": 2.87, "rms_fermi_velocity_1e5_m_per_s": 4.55, "resistivity_times_mean_free_path_1e-16_ohm_m2": 29.8, "lowest_plasma_frequency_eV": 1.67, "highest_plasma_frequency_eV": 3.31, "resistivity_times_mean_free_path_along_best_axis_1e-16_ohm_m2": 23.2, "resistivity_times_mean_free_path_along_worst_axis_1e-16_ohm_m2": 69.2}, "structure": {"cell": {"a": 5.73, "c": 19.931}, "sites": [["La", "6c", 0, 0, 0.2816], ["Mg", "3a", 0, 0, 0], ["Pt", "18h", 0.1598, 0.8402, 0.1053], ["B", "3b", 0, 0, 0.5]], "relaxed_in": "r²SCAN", "starting_structure": "a calculated one from the Alexandria database"}, "ground_state": {"method": "r²SCAN", "program": "dft", "energy_above_hull_meV_per_atom": 76, "magnetic_order": "none"}, "notes_on_the_results": {"notes": ["The plasma frequency is 3.31 eV in the ab plane and 1.67 along c, with a root mean square of 2.87. On their own k-mesh, these sums have 0.29 states per eV and atom at the Fermi level.", "The resistivity times λ is 23.2 × 10⁻¹⁶ Ω m² in the ab plane and 69.2 along c, with a harmonic mean of 29.8."]}, "run_times": {"this_property": ["r²SCAN single point with band energies (10 atoms, 245 k-points, bands at 55 k-points): 17 s on 4 vCPUs (AMD EPYC).", "r²SCAN single point with band energies, 4 runs (10 atoms, 245 k-points): from 15 s (bands at 144 k-points) to 19 s (bands at 366 k-points) on 16 vCPUs (AMD EPYC), summing to 71 s.", "BoltzTraP2, band interpolation and Boltzmann transport, 3 runs (10 atoms, 6 bands): from 4 s (55 irreducible k-points) to 5 s (144 irreducible k-points) on 4 vCPUs (AMD EPYC), summing to 13 s.", "Together these used 21 vCPU-minutes."]}}